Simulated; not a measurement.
{"formula": "CaRhAsO6", "space_group": "P-31c", "property": "magnetic ordering temperature, exchange couplings and magnons", "method": {"name": "r²SCAN linear response, with a classical Monte Carlo", "program": "The DFT code and UppASD 6.0.2", "known_error": "Our tests had too few crystals with such spins to give its error, but a weak ferromagnet's temperature can be over ten times too high."}, "notes": ["These values belong to the calculated collinear order, which may well not be the real one, and another order would have others.", "The spins are turned slightly, with all the electrons free to relax, and the energy is mapped on E = −Σ J e·e over pairs of unit vectors, so a positive J favours parallel spins.", "The response is on a k-mesh of 500 points, with 192 empty bands and a smearing of 0.1 eV.", "The Curie–Weiss temperature is much rougher than an ordering temperature, and can have the wrong sign where couplings compete.", "A coupling's neighbours are the number of such pairs that an atom of its first site has, on average.", "The remaining notes are on the crystal's structure and ground state.", "Without a U, r²SCAN can turn an insulating oxide or halide with moments into a metal.", "r²SCAN can give a metal moments that are too large, or that the real one lacks, and can choose the wrong order."], "caution": "Some of these results are doubtful; see the notes after them.", "values": {"curie_temperature_K": 139, "mean_field_temperature_K": 273, "curie_weiss_temperature_K": 273, "model_keeps_the_order": true, "magnon_bandwidth_meV": 113, "spin_wave_stiffness_meV_Å2": 105, "exchange_stiffness_pJ_per_m": 0.77, "mean_spins_with_what_they_induce_μB": {"Rh": 1.99}, "chief_couplings": [{"pair": "Rh–Rh", "distance_Å": 5.0, "neighbours": 6, "J_meV": 12.5}, {"pair": "Rh–Rh", "distance_Å": 5.8, "neighbours": 6, "J_meV": 0.22}, {"pair": "Rh–Rh", "distance_Å": 8.67, "neighbours": 6, "J_meV": -1.0}]}, "structure": {"cell": {"a": 5.003, "c": 10.056}, "sites": [["Ca", "2b", 0, 0, 0], ["Rh", "2c", "1/3", "2/3", 0.25], ["As", "2d", "2/3", "1/3", 0.25], ["O", "12i", 0.0171, 0.3784, 0.6472]], "relaxed_in": "r²SCAN", "starting_structure": "a calculated one from the Alexandria database"}, "ground_state": {"method": "r²SCAN", "program": "dft", "energy_above_hull_meV_per_atom": 92, "magnetic_order": "ferromagnetic", "kind_of_order_is_decided_in_this_method": false}, "notes_on_the_results": {"notes": ["An oxide or a halide without a gap is often a false metal, whose couplings can be far from the real crystal's.", "In this calculation it has a gap of only 0.06 eV. That is judged on a k-mesh, between whose points so narrow a gap may close. The moment on O (0.14 μB) counts as induced, and not as a spin.", "All of one atom's couplings add up to: Rh +70.6 meV. The model fades them out between 7 and 14 Å, and each sum is of the faded ones, though the chief couplings are given whole.", "In the model this order is stable against every small turn, so no spiral, canting or other order lies lower.", "In one direction its order has next to no stiffness, since its layers or chains are hardly coupled or since couplings cancel, and a lone layer or chain of such spins never quite orders. So the Monte Carlo's figure is only an estimate: the temperature at which the order spreads across the finite sample that was simulated, or across one of its layers. Whether and where the real crystal orders would depend on its anisotropy and on quantum fluctuations, which are left out.", "The magnons are from linear spin-wave theory without anisotropy. Their stiffness is the geometric mean of three principal values that run from 8.4 to 370 meV Å².", "The remaining notes are on the crystal's structure and ground state.", "The magnetic order is undecided, since the lowest states are too close to rank with confidence.", "The Rh ions lie on a symmetry axis and, by a rough count from the net moment, may have their d level partly filled. Uniform strains that split it led to no clearly lower state, but no run started from a Jahn–Teller distortion that alternates from ion to ion. So r²SCAN could have missed a gap that needs such a distortion, or an order of the orbitals or charges.", "The ground state leaves out spin–orbit coupling, which is strong on Rh, and can change or remove the moments, and with them the order and any gap."]}, "run_times": {"this_property": ["r²SCAN single point (18 atoms, 75 k-points, spin-polarised, light settings): 12 s on 4 vCPUs (AMD EPYC).", "r²SCAN single point with exchange couplings (18 atoms, 500 k-points, spin-polarised): 20 min on 16 vCPUs (AMD EPYC).", "UppASD, classical Heisenberg Monte Carlo temperature scan with the model's ground state and spin waves (2 spins and 110 couplings per cell, supercells of some thousands of spins): 30 s on 16 vCPUs (AMD EPYC).", "Together these used 5.4 vCPU-hours."]}}